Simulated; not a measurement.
{"formula": "KAg2Be2F7", "space_group": "R32", "property": "electric field gradients and quadrupole couplings", "method": {"name": "r²SCAN", "program": "dft", "known_error": "In our tests on 74 crystals, 83 quadrupole couplings of various elements lay typically 10% from the measured ones, and within 25% four times in five, though small ones can be far off."}, "notes": ["The gradients are for atoms at rest. Vzz is the tensor's principal value of largest size. A coupling is the size of eQVzz/h, for the isotope's tabulated quadrupole moment Q (Stone, IAEA, INDC(NDS)-0833, 2021). A site's number counts its element's sites in the structure's order.", "The remaining notes are on the crystal's structure and ground state.", "r²SCAN puts Cu's and Ag's filled d levels too high, so such a compound's gap is typically 1 to 2 eV too narrow, and can close."], "structure": {"cell": {"a": 5.045, "c": 22.971}, "sites": [["K", "3a", 0, 0, 0], ["Ag", "6c", 0, 0, 0.1751], ["Be", "6c", 0, 0, 0.4311], ["F", "3b", 0, 0, 0.5], ["F", "18f", 0.0009, 0.2969, 0.4171]], "relaxed_in": "r²SCAN", "starting_structure": "a calculated one from the Alexandria database"}, "values": {"sites": {"K": {"Vzz_1e21_V_per_m2": -3.4, "asymmetry": 0.0, "Vzz_axis": "along c", "isotope": "39K", "quadrupole_coupling_size_MHz": 4.95, "highest_NQR_line_MHz": 2.48}, "Ag": {"Vzz_1e21_V_per_m2": -5.62, "asymmetry": 0.0}, "Be": {"Vzz_1e21_V_per_m2": 0.47, "asymmetry": 0.0, "isotope": "9Be", "quadrupole_coupling_size_MHz": 0.601, "highest_NQR_line_MHz": 0.3}, "F1": {"Vzz_1e21_V_per_m2": 7.59, "asymmetry": 0.0}, "F2": {"Vzz_1e21_V_per_m2": 4.86, "asymmetry": 0.6}}}, "ground_state": {"method": "r²SCAN", "program": "dft", "energy_above_hull_meV_per_atom": 56, "magnetic_order": "none"}, "run_times": {"this_property": ["r²SCAN single point with electric field gradients (12 atoms, 256 k-points): 19 s on 4 vCPUs (Intel Xeon)."]}}